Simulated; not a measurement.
{"formula": "Sb", "space_group": "R-3m", "property": "sound speeds, the Debye temperature, and rough estimates of the thermal conductivity", "method": {"name": "Christoffel's equation for sound, starting from the crystal as relaxed in RPBE", "program": "dft", "run_in": "RPBE", "by_quantity": ["Debye temperature, longitudinal speed of sound, transverse speed of sound: RPBE, from the elastic constants"], "in_general": "The elastic constants, from strained cells in the ground state's own method, give the speeds and the Debye temperature. Cahill's model gives the conductivity of a glass, and Slack's formula a rough one for the crystal, with no scattering calculated and the anharmonicity guessed from Poisson's ratio. In our test on 51 measured crystals, with r²SCAN's elastic constants, Slack's was typically off by a factor of 2.6, either way. The ground state's own program gives the stresses. Our own scripts fit the elastic constants to them, and apply the published formulas.", "caveats": ["RPBE has no long-range dispersion forces, so any speed that rests on contacts between neutral layers, chains or molecules is unsure."]}, "notes": ["RPBE has no long-range dispersion forces, so any speed that rests on contacts between neutral layers, chains or molecules is unsure."], "structure": {"cell": {"a": 4.398, "c": 11.978}, "sites": [["Sb", "6c", 0, 0, 0.2303]], "relaxed_in": "RPBE", "starting_structure": "a measured one from the Crystallography Open Database"}, "values": {"longitudinal_sound_speed_of_a_polycrystal_in_km/s": 2.86, "shear_sound_speed_of_a_polycrystal_in_km/s": 1.72, "Debye_mean_of_the_sound_speeds_in_km/s": 1.78, "highest_sound_speed_in_any_direction_in_km/s": 3.78, "lowest_sound_speed_in_any_direction_in_km/s": 1.25, "acoustic_impedance_of_a_polycrystal_in_MRayl": 17.3, "Debye_temperature_from_the_elastic_constants_in_K": 164, "least_lattice_thermal_conductivity_at_300_K_by_Cahill's_model_in_W/(m_K)": 0.33, "lattice_thermal_conductivity_at_300_K_by_Slack's_formula_in_W/(m_K)": null}, "notes_on_the_results": {"notes": ["Sound, from the elastic constants by the DFT code's RPBE: in a polycrystal 2.86 km/s lengthwise and 1.72 in shear, from a bulk modulus of 25.5 GPa, a shear modulus of 17.9 GPa and a density of 6.05 g/cm³. Its acoustic impedance is 17.3 MRayl.", "The three waves' speeds in km/s are 3.59, 2.47 and 1.33 along a; 1.85, 1.79 and 1.79 along c. Over all directions they range from 1.25 to 3.78.", "Debye temperature: 164 K, from a mean speed of 1.78 km/s, which is over the single crystal's directions and weights the slowest waves most.", "Cahill's model gives 0.33 W/(m K) at 300 K for the conductivity that its lattice would have as a glass, which is roughly the least that it could have.", "In RPBE it is a metal, whose electrons carry and scatter heat, so Slack's estimate is left out."]}, "run_times": {"this_calculation": ["RPBE relaxation in a fixed cell for the elastic constants, 4 runs (2 atoms, 19×19×19 k-mesh): from 46 s (4 steps) to 1.9 min (5 steps) on 16 vCPUs (Intel Xeon), summing to 5.2 min."]}}